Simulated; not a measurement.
{"formula": "MgAg", "space_group": "Pm-3m", "property": "relaxed structure and ground state", "method": {"name": "r²SCAN", "program": "dft", "in_general": "The crystal is relaxed with density functional theory in a plane-wave PAW code, using r²SCAN, a meta-GGA functional, with spin. DFT starts from a learned potential's guess (PET-MAD or PET-OMat) where that lies near the starting structure, and from the starting structure too where the guess goes far. A few collinear magnetic orders are tried wherever a moment survives, and the relaxation keeps the starting symmetry unless such an order lowers it. All this is at 0 K, for perfectly ordered crystals, without zero-point energy, spin–orbit coupling, a Hubbard U or long-range dispersion forces."}, "values": {"volume_Å3_per_atom": 18.03, "density_g_per_cm3": 6.09, "formation_energy_eV_per_atom": -0.211, "cohesive_energy_eV_per_atom": 2.5, "band_gap_eV": 0.0, "magnetic_order": "none"}, "structure": {"cell": {"a": 3.304}, "sites": [["Mg", "1a", 0, 0, 0], ["Ag", "1b", 0.5, 0.5, 0.5]], "relaxed_in": "r²SCAN", "starting_structure": "a measured one from the Crystallography Open Database", "before_relaxation": {"space_group": "Pm-3m", "cell": {"a": 3.311}, "sites": [["Mg", "1a", 0, 0, 0], ["Ag", "1b", 0.5, 0.5, 0.5]]}}, "measured": ["Measured at an unlisted temperature: a = 3.311 Å (Matsuo et al., Scripta Metallurgica, 1978; COD 1509456). The relaxed volume is 0.6% smaller."], "notes_on_the_results": {"notes": ["Relaxed MgAg: space group Pm-3m, 2 atoms in the primitive cell, 18.03 Å³ per atom, 6.09 g/cm³", "Neighbours: Mg has 8 Ag at 2.86 Å and 6 Mg at 3.30 Å. Ag has 8 Mg at 2.86 Å and 6 Ag at 3.30 Å.", "Formation energy: −0.211 eV per atom, from hcp Mg (space group P6_3/mmc) and fcc Ag (space group Fm-3m).", "Magnetism: no moments. No lower state came from starting with parallel spins.", "Band gap (r²SCAN): none, so it is a metal. The density of states at the Fermi level, averaged over about 0.1 eV, is 0.27 per eV per atom."]}, "run_times": {"this_calculation": ["The learned potential PET-MAD, first guess at the structure, which DFT may not use (2 atoms): 14 s on 4 vCPUs (Intel Xeon).", "r²SCAN single point, 4 runs (2 atoms): from 1 s (1,458 k-points, light settings) to 5 s (256 k-points, spin-polarised) on 4 vCPUs, summing to 13 s.", "r²SCAN relaxation, 2 runs (2 atoms, 4 steps): 6 s (2,916 k-points) and 8 s (5,488 k-points) on 4 vCPUs (AMD EPYC).", "r²SCAN single point with band energies (2 atoms, 1,372 k-points, bands at 204 k-points): 3 s on 4 vCPUs (Intel Xeon).", "Together these used 2.9 vCPU-minutes."]}}